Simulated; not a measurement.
{"formula": "Pr2Ru2O7", "space_group": "Fd-3m", "property": "band gap", "method": {"name": "HSE06, without phonons or spin–orbit coupling", "program": "our DFT code", "known_error": "In our one test on a magnet of a 4d or 5d metal HSE06's gap was about 2 eV wider than the measured one, and in 44 magnetic insulators of 3d metals it missed by 0.7 eV on average."}, "notes": ["Whether the gap is direct is judged in the zone of the magnetic cell, which is twice as large as the crystal's primitive cell and folds its bands.", "Real 4f levels can lie within the gap, and absorb light below it.", "The remaining notes are on the crystal's structure and ground state.", "Pr is calculated as trivalent, with its 4f electrons held in the core, so their moment and levels are left out. Its PAW file is pslibrary's, regenerated with an added f projector that was set by agreement with VASP.", "Pr's filled 4f level can really lie above the anions' bands, and narrow the gap greatly. Pr₂O₃'s measured optical gap is 3.9 eV (quoted by Boust et al., arXiv:2110.00400), while in our test HSE06 gave 5.3 with Pr's 4f shell frozen.", "r²SCAN can choose the wrong magnetic order, or give one to a crystal that really has none."], "caution": "Some of these results are doubtful; see the notes after them.", "values": {"band_gap_eV": 1.56, "gap_type": "indirect", "least_direct_gap_eV": 1.67}, "structure": {"origin_choice": 2, "cell": {"a": 10.439}, "sites": [["Pr", "16c", 0, 0, 0], ["Ru", "16d", 0.5, 0.5, 0.5], ["O", "8a", 0.125, 0.125, 0.125], ["O", "48f", 0.4207, 0.125, 0.125]], "relaxed_in": "r²SCAN", "starting_structure": "a calculated one from the Materials Project"}, "measured": ["The measured band gap is 0.25 eV, at an unstated temperature, from the optical conductivity, taken here to be of the form with space group Fd-3m (quoted by Huebsch et al., arXiv:2202.00277, 2022). The calculation holds the 4f electrons of Pr in the core, and so leaves out their levels, which may set a measured gap.", "A measured gap includes the effects of vibrations and of spin–orbit coupling, which usually narrow it, and an optical one is lower again by the exciton's binding. Where the gap is indirect, a value that isn't said to be direct or indirect may be the lowest direct gap."], "ground_state": {"method": "r²SCAN", "program": "our DFT code", "energy_above_hull_meV_per_atom": 12, "band_gap_eV": 0.13, "magnetic_order_without_4f_moments": "antiferromagnetic", "kind_of_order_is_decided_in_this_method": false}, "notes_on_the_results": {"notes": ["HSE06 can hold up moments and open a false gap in a compound of a 4d or 5d metal that is really a metal, as many ruthenates and molybdates are.", "The remaining notes are on the crystal's structure and ground state.", "The magnetic order is undecided, since the states that were compared may fill their orbitals differently.", "In its magnetic order, a distortion shifts atoms by up to 0.02 Å, which is averaged out in the structure that is given.", "The ground state leaves out spin–orbit coupling, which is strong on Ru, and can change or remove the moments, and with them the order and any gap."]}, "run_times": {"this_property": ["Our DFT code, HSE06 single point with band energies (44 atoms, 18 k-points, bands at 4 k-points, spin-polarised): 12 min on 32 vCPUs (AMD EPYC)."]}}